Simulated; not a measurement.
{"formula": "Mo2GaB", "space_group": "P6_3/mmc", "property": "orbital make-up of the electronic states", "method": {"name": "r²SCAN, with Löwdin's projections of the states", "program": "our DFT code", "known_error": "In our tests on 61 crystals, our DFT code and VASP agreed within 0.05 eV on a centre and 1 point on a share nine times in ten, but another choice of orbitals often changes a share by 10 to 60% of itself, and typically moves a centre by 0.1 eV, or by 0.3 for an early metal's d and 0.7 for a metal's p."}, "notes": ["Our DFT code projects the states on free atoms' orbitals, made orthogonal by Löwdin's method, and our own script averages over energy, so counts and shares are approximate.", "A shell's centre is the mean energy of the middle 80% of its filled states, over all its element's atoms, and its marks are the means around their 10% and 90% points. Its count includes its share of the bonds, so a formally empty shell has one too.", "Energies are from the Fermi level, and states are counted down to −17 eV. A shell may have gaps between its marks, so its centre is a mean and needn't be a level. Weight in a distant band can pull a mark far out, and the centre too.", "Densities of states are of both spins, and are converged to about 5%, except beside narrow peaks and in dips. Those at the Fermi level are averaged over about 0.1 eV, so beside a steep edge they take in its tail.", "The rest of the states lies in shells that aren't named, such as most elements' outer s, or in no orbital, as between the atoms. Most metals' empty p shells aren't projected on, so their neighbours' counts and shares take in part of that weight."], "structure": {"cell": {"a": 3.137, "c": 12.699}, "sites": [["Mo", "4f", "1/3", "2/3", 0.5935], ["Ga", "2c", "1/3", "2/3", 0.25], ["B", "2a", 0, 0, 0]], "relaxed_in": "r²SCAN", "starting_structure": "a calculated one from the Open Quantum Materials Database"}, "values": {"filled_shells": {"Mo 4d": {"electrons_per_atom": 5.2, "centre_eV": -3.05, "lower_mark_eV": -6.6, "upper_mark_eV": -0.6}, "Ga 4s": {"electrons_per_atom": 1.1, "centre_eV": -6.63, "lower_mark_eV": -9.0, "upper_mark_eV": -3.6}, "Ga 4p": {"electrons_per_atom": 2.0, "centre_eV": -3.25, "lower_mark_eV": -7.6, "upper_mark_eV": -1.3}, "B 2p": {"electrons_per_atom": 2.3, "centre_eV": -4.03, "lower_mark_eV": -5.8, "upper_mark_eV": -2.5}}, "states_at_the_fermi_level_per_eV_per_atom": 0.48, "mean_states_per_eV_per_atom_in_ranges_from_the_fermi_level": {"−1.5 to 0 eV": 0.39, "−0.3 to 0 eV": 0.51, "0 to 0.3 eV": 0.4, "0 to 1.5 eV": 0.64}, "shares_at_the_fermi_level_percent": {"Mo 4d": 90, "Ga 4p": 7, "B 2p": 2, "the rest": 2}, "states_at_the_fermi_level_per_eV_per_atom_of_its_element": {"Mo 4d": 0.87, "Ga 4s": 0.002, "Ga 4p": 0.13, "B 2p": 0.033}}, "ground_state": {"method": "r²SCAN", "program": "our DFT code", "energy_above_hull_meV_per_atom": 97, "magnetic_order": "none"}, "notes_on_the_results": {"notes": ["Within 1.5 eV of the Fermi level the density of states, per eV and atom and averaged over about 0.1 eV, is highest (1.45) at +1.45 eV. Within 1.5 eV of the Fermi level it is lowest (0.24) at −1.25 eV."]}, "run_times": {"this_property": ["Our DFT code, r²SCAN single point with density of states (8 atoms, 507 k-points, 3,456-point k-mesh for the density of states): 20 s on 4 vCPUs (AMD EPYC)."]}}